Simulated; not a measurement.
{"formula": "Li5S2Cl", "space_group": "P2_1/c", "property": "electric field gradients and quadrupole couplings", "method": {"name": "r²SCAN", "program": "dft", "known_error": "In our tests on 74 crystals, 83 quadrupole couplings of various elements lay typically 10% from the measured ones, and within 25% four times in five, though small ones can be far off."}, "notes": ["The gradients are for atoms at rest. Vzz is the tensor's principal value of largest size. A coupling is the size of eQVzz/h, for the isotope's tabulated quadrupole moment Q (Stone, IAEA, INDC(NDS)-0833, 2021). A site's number counts its element's sites in the structure's order.", "The remaining notes are on the crystal's structure and ground state.", "The gap in r²SCAN is typically 20 to 30% too narrow, by our tests."], "caution": "Some of these results are doubtful; see the notes after them.", "values": {"sites": {"Li1": {"Vzz_1e21_V_per_m2": 0.161, "asymmetry": 0.53, "isotope": "7Li", "quadrupole_coupling_size_MHz": 0.156, "highest_NQR_line_MHz": 0.081}, "Li2": {"Vzz_1e21_V_per_m2": -0.121, "asymmetry": 0.94, "isotope": "7Li", "quadrupole_coupling_size_MHz": 0.117, "highest_NQR_line_MHz": 0.066}, "Li3": {"Vzz_1e21_V_per_m2": -0.125, "asymmetry": 0.4, "isotope": "7Li", "quadrupole_coupling_size_MHz": 0.12, "highest_NQR_line_MHz": 0.062}, "Li4": {"Vzz_1e21_V_per_m2": -0.061, "asymmetry": 0.35, "isotope": "7Li", "quadrupole_coupling_size_MHz": 0.059, "highest_NQR_line_MHz": 0.03}, "Li5": {"Vzz_1e21_V_per_m2": 0.096, "asymmetry": 0.02, "isotope": "7Li", "quadrupole_coupling_size_MHz": 0.093, "highest_NQR_line_MHz": 0.046}, "S1": {"Vzz_1e21_V_per_m2": 0.66, "asymmetry": 0.29, "isotope": "33S", "quadrupole_coupling_size_MHz": 1.1, "highest_NQR_line_MHz": 0.558}, "S2": {"Vzz_1e21_V_per_m2": -0.92, "asymmetry": 0.58, "isotope": "33S", "quadrupole_coupling_size_MHz": 1.55, "highest_NQR_line_MHz": 0.816}, "Cl": {"Vzz_1e21_V_per_m2": 1.01, "asymmetry": 0.49, "Vzz_axis": "at 80° to its shortest bond (to Li)", "isotope": "35Cl", "quadrupole_coupling_size_MHz": 1.99, "highest_NQR_line_MHz": 1.04}}}, "structure": {"cell": {"a": 9.977, "b": 7.819, "c": 6.978, "beta": 105.88}, "sites": [["Li", "4e", 0.0171, 0.1312, 0.1933], ["Li", "4e", 0.2315, 0.1316, 0.652], ["Li", "4e", 0.2427, 0.6148, 0.6481], ["Li", "4e", 0.4063, 0.125, 0.0419], ["Li", "4e", 0.4252, 0.6277, 0.0556], ["S", "4e", 0.1519, 0.1249, 0.9441], ["S", "4e", 0.499, 0.1237, 0.7479], ["Cl", "4e", 0.1764, 0.6295, 0.9546]], "relaxed_in": "r²SCAN", "starting_structure": "a calculated one from the Alexandria database"}, "ground_state": {"method": "r²SCAN", "program": "dft", "energy_above_hull_meV_per_atom": 43, "magnetic_order": "none"}, "notes_on_the_results": {"notes": ["By Löwdin's projections, Cl's p orbital along the axis of Vzz holds 1.91 electrons, and the two across it 1.92 each on average. These counts move charge from anions to cations, so they compare only between sites with like neighbours, and to about 0.03 electron. In our tests an imbalance of under 0.2 electron followed the gradient poorly.", "Where the asymmetry is near 1, Vzz's sign and axis say little."]}, "run_times": {"this_property": ["r²SCAN single point with electric field gradients (32 atoms, 72 k-points): 13 s on 16 vCPUs (Intel Xeon).", "r²SCAN single point (32 atoms, 72 k-points): 6 s on 16 vCPUs (AMD EPYC).", "Together these used 5.1 vCPU-minutes."]}}